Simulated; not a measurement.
{"formula": "Cs2LiPuI6", "space_group": "C2/m", "property": "band gap", "method": {"name": "HSE06, without phonons or spin–orbit coupling", "program": "dft", "known_error": "We have no test on such magnets, and in our tests on four magnetic dioxides of actinides HSE06 missed the measured gap by 0.3 eV on average."}, "notes": ["Whether the gap is direct is judged in the zone of the magnetic cell, which is twice as large as the crystal's primitive cell and folds its bands.", "Spin–orbit coupling, which is left out, splits a partly filled f shell, and may change this gap markedly.", "The remaining notes are on the crystal's structure and ground state.", "A partly filled 5f shell has several states in r²SCAN, and a calculation can end in one that is up to 0.1 eV per atom above the lowest, with another gap and another ranking of the magnetic orders. An order of the 5f electrons can distort a crystal far more here than it really does: in our tests it strained a cubic one by 3.5%.", "r²SCAN puts the filled 5f levels of plutonium too high and the empty ones too low, so the real gap may be much wider than r²SCAN's, as it was by 1.5 to 2 eV in our tests of three dioxides.", "r²SCAN+rVV10 can choose the wrong magnetic order, or give one to a crystal that really has none."], "caution": "The crystal's structure or ground state is in some doubt; see the notes after the results.", "values": {"band_gap_eV": 3.12, "gap_type": "direct", "least_direct_gap_eV": 3.12, "band_gap_with_spin_orbit_eV": null}, "structure": {"cell": {"a": 14.302, "b": 8.311, "c": 7.198, "beta": 94.5}, "sites": [["Cs", "4i", 0.3359, 0, 0.2573], ["Li", "2a", 0, 0, 0], ["Pu", "2c", 0, 0, 0.5], ["I", "4i", 0.1696, 0, 0.7902], ["I", "8j", 0.0862, 0.2551, 0.2569]], "relaxed_in": "r²SCAN+rVV10", "starting_structure": "a calculated one from the Alexandria database"}, "ground_state": {"method": "r²SCAN+rVV10", "program": "dft", "energy_above_hull_meV_per_atom": 0, "band_gap_eV": 1.03, "band_gap_with_spin_orbit_eV": 0.88, "magnetic_order": "antiferromagnetic", "kind_of_order_is_decided_in_this_method": false}, "notes_on_the_results": {"notes": ["HSE06 with spin–orbit coupling isn't set up here for magnets. The change that the coupling makes in r²SCAN+rVV10 would leave a gap of 2.98 eV, but what it does to this partly filled shell there needn't hold in HSE06.", "The remaining notes are on the crystal's structure and ground state.", "The crystal's relaxation began in space group P-3m1 with 10 atoms in the primitive cell, and didn't keep that symmetry.", "The ground state's moments on plutonium are the spins alone, without the orbital moments that spin–orbit coupling brings. The real moments on plutonium, and their order, may be quite different, or they may vanish.", "The magnetic order is undecided, since the lowest states are too close to rank with confidence.", "The ground state's band edges weren't searched for again with spin–orbit coupling, so its gap with that may be too wide."]}, "run_times": {"this_property": ["HSE06 single point with band energies, 2 runs (20 atoms, 12 k-points, bands at 4 k-points, spin-polarised): 16 to 17 min each on 32 vCPUs (Intel Xeon).", "PBEsol+U single point, 3 runs (20 atoms, 3 k-points, spin-polarised): 29 s to 3.0 min each on 4 vCPUs (Intel Xeon), summing to 4.5 min.", "PBEsol+U search for the lowest filling of the orbitals (20 atoms, 3 k-points, spin-polarised, light settings): 3.1 min on 4 vCPUs (Intel Xeon).", "Together these used 18 vCPU-hours."]}}